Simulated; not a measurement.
{"material": "CuAl₂ on Cd₂SeTe(110)", "family": "metallic compounds on III–V and II–VI semiconductors", "design": {"semiconductor": "Cd2SeTe", "face": "(110)", "contact": "CuAl2"}, "name": "CuAl₂ on Cd₂SeTe(110)", "semiconductor": "Cd2SeTe", "semiconductor_face": "(110)", "contact": "CuAl2", "contact_structure": "relaxed from COD 9012196", "contact_space_group": "I4/mcm", "spin": "none, so any magnetic order is left out", "terminating_element": null, "segregated_element": null, "method": "Periodic cells of alternating semiconductor and contact, each with two interfaces and its own orientation of the contact, which takes the strain. The learned potential PET-MAD chose each cell's endings and arrangement. Our DFT code then relaxed all but the semiconductor's middle in r²SCAN (PAW, 480 eV). A barrier joins r²SCAN's Fermi level to the bulk's HSE06 band edges through the electrostatic potential in that middle, with spin–orbit coupling in the valence edge. It and the interface energy are means of the cell's two interfaces. The interface energy is against the bulk semiconductor and the strained contact, whose strain energy is the learned potential's, at the chemical potentials given, which are in the middle of any range that is left free, and against the pure element for any added atoms. That with no reservoir has each cell at the potentials that favour it least, of those that the two crystals allow with the difference between the two mixed elements held as given. A relaxation has settled once its forces are under 0.12 eV/Å and the next step promises under 0.03 eV, or once they are under 0.35 eV/Å and two steps have gained under 0.03 eV.", "check_against_measurements": {"summary": "This method failed its comparison with measurements on such contacts. Against 47 published barriers of cleanly laid contacts on III–V crystals, nearly all pure metals and two on an antimony-covered face, it was 0.30 eV off (root mean square), and 0.19 eV too low on average. The difference between two contacts on one crystal was 0.22 eV off, which is worse than the 0.17 eV of predicting none, though the difference between two semiconductors under one metal did beat that. These compounds, the ordered alloys and interface energies are unchecked. So these values are this method's, and aren't known to be a real contact's.", "properties": {}}, "notes": ["every interface is clean and at 0 K; the search lets the outer 3 to 4 Å of each crystal mix, which for a reactive metal can take up most or all of the contact, as that may be only 11 Å thick", "the search is short and can miss the lowest arrangement, and the barriers have no image lowering or band bending", "the k-mesh is shifted to leave out the zone's centre, so states at a band's very edge aren't sampled; a negative barrier means that the Fermi level lies in the band, and its size is rough", "VASP supplied the band edges' small steps from the k-mesh to the true extrema, and the spin–orbit shift", "the two mixed elements' chemical potentials differ as the energies of formation of CdSe and CdTe do, or as nearly as the contact allows", "Cd₂SeTe is an ordered crystal, which stands for the alloy with equal parts", "a parent compound's calculated gap is 0.2 to 0.4 eV too narrow, so this crystal's is probably narrower than the real alloy's", "the comparison with measurements above has no II–VI crystal; in a separate one, electron barriers on ZnS, ZnTe and CdTe were nearly 0.4 eV too low"], "caution": "Some of these results are doubtful; see the notes after them.", "electron_barrier_eV": -0.09, "hole_barrier_eV": 1.18, "hse06_band_gap_eV": 1.1, "interface_energy_J_per_m2": 0.8, "interface_energy_with_no_reservoir_J_per_m2": 1.07, "values_are": "means over the cells", "cells_without_a_result": 0, "barrier_standard_error_eV": 0.08, "barrier_standard_error_is": "from these cells' scatter", "chemical_potentials_against_the_elements_eV": {"Cd": -0.55, "Se": -0.95, "Te": -0.55, "Cu": -0.24, "Al": -0.12}, "cells": [{"contact_face": "(211)", "contact_strains_percent": [2.1, 0.9], "area_angstrom2": 113.9, "formula": "Al71Cd39Cu34Se25Te20", "electron_barrier_eV": 0.03, "hole_barrier_eV": 1.06, "interface_energy_J_per_m2": 0.84, "rough_electron_barriers_at_the_semiconductors_upper_and_lower_faces_from_the_field_in_its_middle_eV": [-0.04, 0.11], "k_mesh": [4, 2, 1], "largest_force_eV_per_angstrom": 0.059, "relaxation_settled": true, "thickest_mixed_layer_angstrom": 0.1, "contact_atoms": 105, "contact_atoms_over_3.6_angstrom_from_the_semiconductors": 75, "structure_from_the_learned_potential": {"lattice_angstrom": [[-4.501, 6.324, 0.0], [-13.502, -6.324, 0.0], [-3.766, -5.407, 37.824]], "species": ["Al", "Al", "Al", "Al", "Al", "Al", "Al", "Al", "Al", "Al", "Al", "Al", "Cu", "Cu", "Cu", "Cu", "Cu", "Al", "Cu", "Al", "Al", "Al", "Al", "Al", "Al", "Al", "Al", "Al", "Cu", "Cu", "Se", "Al", "Se", "Se", "Se", "Cd", "Cd", "Te", "Te", "Te", "Te", "Cd", "Cd", "Cd", "Se", "Cd", "Se", "Cd", "Se", "Cd", "Se", "Cd", "Cd", "Te", "Cd", "Te", "Cd", "Te", "Cd", "Te", "Se", "Cd", "Se", "Cd", "Se", "Cd", "Se", "Cd", "Cd", "Te", "Cd", "Te", "Cd", "Te", "Cd", "Te", "Se", "Cd", "Se", "Cd", "Se", "Cd", "Se", "Cd", "Cd", "Te", "Cd", "Te", "Cd", "Te", "Cd", "Te", "Se", "Cd", "Se", "Cd", "Se", "Cd", "Se", "Cd", "Cd", "Cd", "Cd", "Cd", "Te", "Te", "Te", "Te", "Se", "Se", "Cd", "Cd", "Se", "Se", "Se", "Cu", "Cu", "Al", "Al", "Al", "Al", "Al", "Al", "Al", "Al", "Al", "Al", "Al", "Al", "Cu", "Cu", "Cu", "Cu", "Cu", "Cu", "Al", "Al", "Al", "Al", "Al", "Al", "Al", "Al", "Al", "Al", "Al", "Al", "Cu", "Cu", "Cu", "Cu", "Cu", "Cu", "Al", "Al", "Al", "Al", "Al", "Al", "Al", "Al", "Al", "Al", "Al", "Al", "Cu", "Cu", "Cu", "Cu", "Cu", "Cu", "Al", "Al", "Al", "Al", "Al", "Al", "Al", "Al", "Al", "Al", "Al", "Al", "Cu", "Cu", "Cu", "Cu", "Cu", "Cu"], "cartesian_positions_angstrom": [[-6.725, 4.728, -15.567], [-15.68, 0.701, -15.344], [-11.22, 2.803, -15.344], [-12.62, -0.007, -15.101], [-8.127, 2.056, -15.152], [-3.665, 1.391, -15.175], [-12.607, -2.851, -14.999], [-3.594, 4.163, -15.002], [-8.057, -0.809, -14.892], [-13.922, -5.799, -14.698], [-4.859, -1.373, -14.588], [-9.434, -3.514, -14.442], [-14.687, -1.465, -14.443], [-5.658, 2.783, -14.484], [-10.184, 0.698, -14.384], [-2.663, -0.298, -13.558], [-14.289, 0.653, -13.199], [-15.322, -3.726, -13.157], [-9.737, 2.822, -13.127], [-10.844, -1.388, -12.952], [-7.339, 3.609, -12.957], [-5.899, 0.777, -12.94], [-16.413, -0.584, -12.879], [-11.918, 1.684, -12.826], [-11.756, -4.168, -12.772], [-7.068, -1.866, -12.594], [-8.523, 0.679, -12.532], [-4.408, 3.127, -12.445], [-0.724, 0.477, -12.241], [-4.626, -1.159, -12.034], [-12.669, -0.314, -11.588], [-3.284, 0.916, -11.533], [-13.669, -3.587, -11.378], [-9.036, -1.312, -11.101], [-4.186, 5.005, -10.936], [-8.894, 3.038, -10.541], [-4.755, -0.609, -9.349], [-11.114, -4.62, -9.255], [-6.705, 1.678, -9.162], [-11.117, 1.853, -9.026], [-2.536, 1.332, -8.963], [-13.379, 0.146, -8.744], [-8.965, 0.09, -8.564], [-13.426, -6.063, -8.625], [-13.487, -1.639, -6.792], [-15.809, -3.049, -6.79], [-9.008, -1.664, -6.65], [-11.243, -3.177, -6.854], [-4.49, -1.533, -6.774], [-6.67, -3.004, -6.663], [-4.526, 4.737, -6.717], [-6.795, 3.228, -6.789], [-13.502, -0.111, -4.5], [-2.25, 1.58, -4.5], [-9.002, -0.111, -4.5], [-11.252, -4.744, -4.5], [-4.501, -0.111, -4.5], [-11.252, 1.58, -4.5], [-4.501, 6.213, -4.5], [-6.751, 1.58, -4.5], [-13.502, -1.581, -2.25], [-15.753, -3.051, -2.25], [-9.002, -1.581, -2.25], [-11.252, -3.051, -2.25], [-4.501, -1.581, -2.25], [-6.751, -3.051, -2.25], [-4.501, 4.744, -2.25], [-6.751, 3.273, -2.25], [-13.502, -0.111, 0.0], [-2.25, 1.58, 0.0], [-9.002, -0.111, 0.0], [-11.252, -4.744, 0.0], [-4.501, -0.111, 0.0], [-11.252, 1.58, 0.0], [-4.501, 6.213, 0.0], [-6.751, 1.58, 0.0], [-13.502, -1.581, 2.25], [-15.753, -3.051, 2.25], [-9.002, -1.581, 2.25], [-11.252, -3.051, 2.25], [-4.501, -1.581, 2.25], [-6.751, -3.051, 2.25], [-4.501, 4.744, 2.25], [-6.751, 3.273, 2.25], [-13.502, -0.111, 4.5], [-2.25, 1.58, 4.5], [-9.002, -0.111, 4.5], [-11.252, -4.744, 4.5], [-4.501, -0.111, 4.5], [-11.252, 1.58, 4.5], [-4.501, 6.213, 4.5], [-6.751, 1.58, 4.5], [-13.554, -1.653, 6.706], [-15.797, -3.256, 6.934], [-9.008, -1.609, 6.72], [-11.259, -3.049, 6.765], [-4.473, -1.572, 6.733], [-6.708, -3.07, 6.761], [-4.499, 4.66, 6.699], [-6.783, 3.252, 6.756], [-13.311, 0.326, 8.38], [-13.684, -6.134, 8.516], [-9.127, 0.05, 8.776], [-4.357, -0.095, 8.945], [-6.7, 1.484, 8.966], [-11.284, -4.78, 9.023], [-11.189, 1.857, 9.156], [-2.281, 1.71, 9.392], [-4.452, -1.743, 11.12], [-9.566, -1.397, 11.127], [-7.091, 2.557, 11.49], [-11.537, -3.264, 11.381], [-13.981, -2.131, 11.565], [-4.16, 5.548, 11.853], [-13.048, 1.538, 11.992], [-8.15, -2.515, 12.901], [-3.647, -0.546, 13.038], [-4.482, 3.576, 13.282], [-5.714, -1.934, 13.335], [-8.792, 1.658, 13.436], [-13.591, -0.458, 13.333], [-10.126, -0.9, 13.434], [-1.226, 0.136, 13.586], [-14.692, -3.436, 13.557], [-5.636, 0.965, 13.655], [-10.344, -4.247, 13.753], [-16.194, -0.396, 13.898], [-11.388, 1.765, 13.853], [-7.009, 3.791, 14.1], [-3.226, 1.591, 14.071], [-12.183, -2.637, 13.979], [-7.649, -0.485, 14.136], [-11.862, -0.5, 15.133], [-2.882, 3.736, 15.221], [-7.319, 1.641, 15.421], [-12.756, -4.697, 15.389], [-3.642, -0.449, 15.57], [-8.162, -2.572, 15.474], [-9.394, 3.146, 15.784], [-4.961, 5.175, 15.817], [-13.953, -1.969, 15.809], [-9.399, 0.229, 15.928], [-4.92, 2.333, 16.01], [-13.919, 0.852, 15.911], [-10.8, -2.615, 16.16], [-6.27, -0.482, 16.28], [-1.835, 1.641, 16.284], [-16.069, -0.503, 16.446], [-7.01, 3.757, 16.571], [-11.517, 1.628, 16.332], [-11.223, -4.72, 17.557], [-2.16, -0.476, 17.666], [-6.662, -2.624, 17.568], [-2.935, 3.733, 17.833], [-7.432, 1.627, 17.924], [-11.952, -0.511, 17.718], [-13.282, -3.275, 18.077], [-4.24, 0.916, 18.208], [-8.733, -1.211, 18.109], [-13.248, -6.132, 18.247], [-4.25, -1.929, 18.282], [-8.758, -4.026, 18.138], [-14.575, -0.494, 18.526], [-5.536, 3.722, 18.622], [-10.1, 1.575, 18.47], [-10.848, -2.63, 18.692], [-1.813, 1.623, 18.809], [-6.33, -0.526, 18.799], [-10.496, -0.531, 19.814], [-14.962, -2.588, 19.924], [-5.959, 1.581, 19.98], [-11.241, -4.735, 20.116], [-2.188, -0.494, 20.216], [-6.699, -2.651, 20.121], [-12.583, 0.899, 20.342], [-17.043, -1.164, 20.507], [-8.019, 2.975, 20.486], [-12.552, -1.93, 20.486], [-3.535, 2.323, 20.551], [-8.06, 0.115, 20.557], [-9.343, -2.694, 20.757], [-13.855, -4.722, 20.894], [-4.852, -0.56, 20.856], [-10.125, 1.545, 21.025], [-14.61, -0.513, 21.12], [-5.58, 3.72, 21.152], [-9.755, 3.652, 22.234], [-14.303, 1.58, 22.225], [-5.236, 5.808, 22.351]]}, "structure_relaxed_in_r2scan": {"lattice_angstrom": [[-4.501, 6.324, 0.0], [-13.502, -6.324, 0.0], [-3.81, -5.486, 37.798]], "species": ["Al", "Al", "Al", "Al", "Al", "Al", "Al", "Al", "Al", "Al", "Al", "Al", "Cu", "Cu", "Cu", "Cu", "Cu", "Al", "Cu", "Al", "Al", "Al", "Al", "Al", "Al", "Al", "Al", "Al", "Cu", "Cu", "Se", "Al", "Se", "Se", "Se", "Cd", "Cd", "Te", "Te", "Te", "Te", "Cd", "Cd", "Cd", "Se", "Cd", "Se", "Cd", "Se", "Cd", "Se", "Cd", "Cd", "Te", "Cd", "Te", "Cd", "Te", "Cd", "Te", "Se", "Cd", "Se", "Cd", "Se", "Cd", "Se", "Cd", "Cd", "Te", "Cd", "Te", "Cd", "Te", "Cd", "Te", "Se", "Cd", "Se", "Cd", "Se", "Cd", "Se", "Cd", "Cd", "Te", "Cd", "Te", "Cd", "Te", "Cd", "Te", "Se", "Cd", "Se", "Cd", "Se", "Cd", "Se", "Cd", "Cd", "Cd", "Cd", "Cd", "Te", "Te", "Te", "Te", "Se", "Se", "Cd", "Cd", "Se", "Se", "Se", "Cu", "Cu", "Al", "Al", "Al", "Al", "Al", "Al", "Al", "Al", "Al", "Al", "Al", "Al", "Cu", "Cu", "Cu", "Cu", "Cu", "Cu", "Al", "Al", "Al", "Al", "Al", "Al", "Al", "Al", "Al", "Al", "Al", "Al", "Cu", "Cu", "Cu", "Cu", "Cu", "Cu", "Al", "Al", "Al", "Al", "Al", "Al", "Al", "Al", "Al", "Al", "Al", "Al", "Cu", "Cu", "Cu", "Cu", "Cu", "Cu", "Al", "Al", "Al", "Al", "Al", "Al", "Al", "Al", "Al", "Al", "Al", "Al", "Cu", "Cu", "Cu", "Cu", "Cu", "Cu"], "cartesian_positions_angstrom": [[-6.728, 4.766, -15.558], [-15.667, 0.745, -15.351], [-11.204, 2.81, -15.354], [-12.598, 0.018, -15.108], [-8.103, 2.063, -15.143], [-3.608, 1.376, -15.148], [-12.575, -2.814, -15.019], [-3.587, 4.145, -15.052], [-8.034, -0.775, -14.919], [-13.924, -5.803, -14.709], [-4.836, -1.391, -14.605], [-9.362, -3.528, -14.567], [-14.679, -1.443, -14.468], [-5.655, 2.795, -14.483], [-10.159, 0.713, -14.385], [-2.657, -0.331, -13.512], [-14.285, 0.681, -13.208], [-15.31, -3.726, -13.183], [-9.748, 2.826, -13.136], [-10.89, -1.364, -12.996], [-7.373, 3.575, -12.97], [-5.883, 0.777, -12.964], [-16.436, -0.569, -12.903], [-11.91, 1.67, -12.852], [-11.767, -4.165, -12.828], [-7.065, -1.851, -12.651], [-8.499, 0.685, -12.535], [-4.368, 3.112, -12.481], [-0.732, 0.486, -12.248], [-4.63, -1.158, -12.044], [-12.685, -0.272, -11.591], [-3.293, 0.927, -11.524], [-13.657, -3.616, -11.41], [-9.058, -1.34, -11.162], [-4.201, 4.989, -10.962], [-9.007, 3.045, -10.521], [-4.772, -0.635, -9.339], [-11.137, -4.631, -9.207], [-6.739, 1.696, -9.184], [-11.13, 1.783, -8.946], [-2.55, 1.3, -8.932], [-13.421, 0.119, -8.725], [-8.949, 0.055, -8.587], [-13.441, -6.09, -8.616], [-13.491, -1.65, -6.759], [-15.812, -3.054, -6.813], [-8.996, -1.666, -6.634], [-11.235, -3.162, -6.846], [-4.486, -1.53, -6.734], [-6.658, -2.989, -6.655], [-4.533, 4.72, -6.695], [-6.807, 3.223, -6.813], [-13.502, -0.111, -4.5], [-2.25, 1.58, -4.5], [-9.002, -0.111, -4.5], [-11.252, -4.744, -4.5], [-4.501, -0.111, -4.5], [-11.252, 1.58, -4.5], [-4.501, 6.213, -4.5], [-6.751, 1.58, -4.5], [-13.502, -1.581, -2.25], [-15.753, -3.051, -2.25], [-9.002, -1.581, -2.25], [-11.252, -3.051, -2.25], [-4.501, -1.581, -2.25], [-6.751, -3.051, -2.25], [-4.501, 4.744, -2.25], [-6.751, 3.273, -2.25], [-13.502, -0.111, 0.0], [-2.25, 1.58, 0.0], [-9.002, -0.111, 0.0], [-11.252, -4.744, 0.0], [-4.501, -0.111, 0.0], [-11.252, 1.58, 0.0], [-4.501, 6.213, 0.0], [-6.751, 1.58, 0.0], [-13.502, -1.581, 2.25], [-15.753, -3.051, 2.25], [-9.002, -1.581, 2.25], [-11.252, -3.051, 2.25], [-4.501, -1.581, 2.25], [-6.751, -3.051, 2.25], [-4.501, 4.744, 2.25], [-6.751, 3.273, 2.25], [-13.502, -0.111, 4.5], [-2.25, 1.58, 4.5], [-9.002, -0.111, 4.5], [-11.252, -4.744, 4.5], [-4.501, -0.111, 4.5], [-11.252, 1.58, 4.5], [-4.501, 6.213, 4.5], [-6.751, 1.58, 4.5], [-13.544, -1.66, 6.696], [-15.792, -3.243, 6.929], [-8.999, -1.61, 6.709], [-11.244, -3.054, 6.785], [-4.478, -1.576, 6.71], [-6.708, -3.072, 6.775], [-4.49, 4.677, 6.703], [-6.778, 3.266, 6.758], [-13.314, 0.29, 8.411], [-13.666, -6.128, 8.542], [-9.104, 0.043, 8.788], [-4.369, -0.104, 8.935], [-6.692, 1.509, 8.956], [-11.267, -4.777, 9.043], [-11.189, 1.831, 9.149], [-2.289, 1.705, 9.363], [-4.456, -1.705, 11.116], [-9.485, -1.376, 11.164], [-7.108, 2.622, 11.47], [-11.518, -3.171, 11.384], [-13.992, -2.107, 11.516], [-4.154, 5.61, 11.886], [-13.068, 1.549, 12.038], [-8.085, -2.531, 12.921], [-3.646, -0.511, 13.032], [-4.522, 3.648, 13.328], [-5.668, -1.907, 13.418], [-8.744, 1.616, 13.429], [-13.57, -0.487, 13.336], [-10.091, -0.952, 13.486], [-1.243, 0.185, 13.609], [-14.668, -3.382, 13.559], [-5.69, 1.03, 13.616], [-10.323, -4.209, 13.787], [-16.178, -0.414, 13.941], [-11.327, 1.75, 13.881], [-7.043, 3.79, 14.125], [-3.244, 1.642, 14.053], [-12.169, -2.629, 14.021], [-7.642, -0.486, 14.174], [-11.859, -0.482, 15.162], [-2.89, 3.749, 15.23], [-7.312, 1.648, 15.443], [-12.724, -4.686, 15.421], [-3.634, -0.426, 15.544], [-8.15, -2.567, 15.476], [-9.383, 3.104, 15.818], [-4.969, 5.183, 15.817], [-13.961, -1.96, 15.844], [-9.406, 0.235, 15.927], [-4.935, 2.338, 15.99], [-13.918, 0.843, 15.947], [-10.797, -2.619, 16.171], [-6.246, -0.478, 16.272], [-1.818, 1.658, 16.253], [-16.076, -0.516, 16.472], [-7.018, 3.764, 16.598], [-11.521, 1.645, 16.348], [-11.216, -4.74, 17.556], [-2.154, -0.459, 17.637], [-6.649, -2.62, 17.58], [-2.943, 3.713, 17.83], [-7.424, 1.623, 17.91], [-11.962, -0.511, 17.722], [-13.278, -3.306, 18.08], [-4.236, 0.941, 18.203], [-8.746, -1.21, 18.087], [-13.252, -6.137, 18.235], [-4.255, -1.895, 18.278], [-8.743, -4.027, 18.158], [-14.593, -0.518, 18.534], [-5.528, 3.723, 18.604], [-10.095, 1.572, 18.472], [-10.845, -2.653, 18.686], [-1.818, 1.614, 18.796], [-6.342, -0.521, 18.784], [-10.509, -0.553, 19.797], [-14.959, -2.621, 19.905], [-5.968, 1.567, 19.964], [-11.248, -4.759, 20.107], [-2.208, -0.5, 20.18], [-6.735, -2.659, 20.116], [-12.596, 0.852, 20.338], [-17.052, -1.191, 20.461], [-8.045, 2.962, 20.45], [-12.557, -1.97, 20.475], [-3.536, 2.309, 20.554], [-8.077, 0.09, 20.54], [-9.365, -2.728, 20.757], [-13.859, -4.739, 20.88], [-4.862, -0.587, 20.835], [-10.131, 1.522, 20.976], [-14.629, -0.558, 21.084], [-5.613, 3.698, 21.107], [-9.77, 3.6, 22.193], [-14.292, 1.517, 22.197], [-5.255, 5.762, 22.309]]}}, {"contact_face": "(100)", "contact_strains_percent": [2.4, -3.4], "area_angstrom2": 113.9, "formula": "Al80Cd52Cu32Se27Te28", "electron_barrier_eV": -0.03, "hole_barrier_eV": 1.13, "interface_energy_J_per_m2": 1.0, "rough_electron_barriers_at_the_semiconductors_upper_and_lower_faces_from_the_field_in_its_middle_eV": [0.05, -0.11], "k_mesh": [4, 2, 1], "largest_force_eV_per_angstrom": 0.072, "relaxation_settled": true, "thickest_mixed_layer_angstrom": 0.0, "contact_atoms": 112, "contact_atoms_over_3.6_angstrom_from_the_semiconductors": 90, "structure_from_the_learned_potential": {"lattice_angstrom": [[4.501, 6.324, 0.0], [-13.502, 6.324, 0.0], [1.275, -1.848, 45.172]], "species": ["Al", "Al", "Al", "Al", "Al", "Al", "Al", "Al", "Cu", "Cu", "Cu", "Cu", "Cu", "Cu", "Cu", "Cu", "Al", "Al", "Al", "Al", "Al", "Al", "Al", "Al", "Al", "Al", "Al", "Al", "Al", "Al", "Al", "Al", "Se", "Cd", "Cd", "Te", "Cd", "Te", "Te", "Te", "Cd", "Cd", "Cd", "Se", "Se", "Cd", "Se", "Cd", "Se", "Te", "Te", "Te", "Te", "Cd", "Cd", "Cd", "Cd", "Se", "Cd", "Se", "Cd", "Se", "Cd", "Se", "Cd", "Cd", "Te", "Cd", "Te", "Cd", "Te", "Cd", "Te", "Se", "Cd", "Se", "Cd", "Se", "Cd", "Se", "Cd", "Cd", "Te", "Cd", "Te", "Cd", "Te", "Cd", "Te", "Se", "Cd", "Se", "Cd", "Se", "Cd", "Se", "Cd", "Cd", "Te", "Cd", "Te", "Cd", "Te", "Cd", "Te", "Se", "Cd", "Se", "Cd", "Se", "Cd", "Se", "Cd", "Cd", "Cd", "Cd", "Te", "Cd", "Te", "Te", "Te", "Se", "Se", "Cd", "Se", "Cd", "Cd", "Se", "Cd", "Cd", "Cd", "Te", "Te", "Te", "Te", "Cd", "Cd", "Se", "Se", "Al", "Al", "Al", "Al", "Al", "Al", "Al", "Al", "Al", "Al", "Al", "Al", "Al", "Al", "Al", "Al", "Cu", "Cu", "Cu", "Cu", "Cu", "Cu", "Cu", "Cu", "Al", "Al", "Al", "Al", "Al", "Al", "Al", "Al", "Al", "Al", "Al", "Al", "Al", "Al", "Al", "Al", "Cu", "Cu", "Cu", "Cu", "Cu", "Cu", "Cu", "Cu", "Al", "Al", "Al", "Al", "Al", "Al", "Al", "Al", "Al", "Al", "Al", "Al", "Al", "Al", "Al", "Al", "Cu", "Cu", "Cu", "Cu", "Cu", "Cu", "Cu", "Cu", "Al", "Al", "Al", "Al", "Al", "Al", "Al", "Al"], "cartesian_positions_angstrom": [[-3.025, 7.609, -19.082], [-11.117, 7.832, -19.026], [1.248, 6.188, -19.02], [-1.958, 2.819, -19.008], [-9.823, 10.763, -19.017], [-5.458, 9.446, -19.009], [-4.286, 4.68, -18.952], [-8.7, 5.994, -18.973], [-7.064, 7.746, -18.017], [-6.481, 5.365, -17.955], [-0.912, 6.886, -17.955], [-7.648, 10.103, -17.946], [-0.354, 4.482, -17.917], [-12.728, 6.119, -17.897], [-5.919, 2.992, -17.891], [0.19, 2.141, -17.829], [1.953, 3.837, -17.103], [-3.746, 2.167, -17.088], [-3.659, 9.919, -17.158], [3.01, 6.726, -17.077], [-4.815, 7.215, -17.103], [-9.344, 8.349, -17.059], [-10.503, 5.514, -17.071], [-2.524, 5.282, -16.968], [-7.794, 6.293, -16.141], [0.542, 5.921, -16.114], [-2.347, 7.826, -16.129], [-11.748, 7.668, -16.104], [-4.971, 4.516, -16.123], [-1.438, 2.987, -16.077], [-9.078, 10.893, -16.008], [-6.723, 9.047, -15.918], [-9.346, 4.465, -15.082], [-4.499, 5.759, -13.778], [-9.224, 12.23, -13.687], [-1.994, 1.923, -13.571], [0.226, 6.302, -13.539], [-6.783, 7.772, -13.532], [-2.318, 7.712, -13.478], [-11.524, 7.84, -13.429], [-9.211, 6.417, -12.988], [-6.718, 3.257, -11.295], [-2.12, 3.465, -11.232], [-9.055, 11.061, -11.251], [-4.505, 4.732, -11.272], [-6.836, 9.589, -11.256], [0.098, 4.962, -11.221], [2.188, 3.348, -11.183], [-9.03, 4.642, -11.092], [-2.193, 1.682, -9.044], [-11.26, 7.882, -9.026], [-6.778, 7.871, -9.033], [-2.273, 7.905, -9.032], [-4.513, 6.194, -9.0], [-9.027, 12.539, -8.981], [-9.017, 6.185, -8.877], [0.055, 6.343, -8.905], [-9.02, 4.69, -6.705], [-6.785, 9.56, -6.755], [-4.505, 4.736, -6.76], [-6.746, 3.249, -6.747], [-9.016, 11.056, -6.762], [2.243, 3.25, -6.749], [0.018, 4.761, -6.757], [-2.234, 3.286, -6.724], [-9.002, 6.213, -4.5], [-6.751, 7.905, -4.5], [-4.501, 6.213, -4.5], [-2.25, 7.905, -4.5], [-9.002, 12.537, -4.5], [-11.252, 7.905, -4.5], [0.0, 6.213, -4.5], [-2.25, 1.58, -4.5], [-9.002, 4.744, -2.25], [-6.751, 9.598, -2.25], [-4.501, 4.744, -2.25], [-6.751, 3.273, -2.25], [-9.002, 11.068, -2.25], [2.25, 3.273, -2.25], [0.0, 4.744, -2.25], [-2.25, 3.273, -2.25], [-9.002, 6.213, 0.0], [-6.751, 7.905, 0.0], [-4.501, 6.213, 0.0], [-2.25, 7.905, 0.0], [-9.002, 12.537, 0.0], [-11.252, 7.905, 0.0], [0.0, 6.213, 0.0], [-2.25, 1.58, 0.0], [-9.002, 4.744, 2.25], [-6.751, 9.598, 2.25], [-4.501, 4.744, 2.25], [-6.751, 3.273, 2.25], [-9.002, 11.068, 2.25], [2.25, 3.273, 2.25], [0.0, 4.744, 2.25], [-2.25, 3.273, 2.25], [-9.002, 6.213, 4.5], [-6.751, 7.905, 4.5], [-4.501, 6.213, 4.5], [-2.25, 7.905, 4.5], [-9.002, 12.537, 4.5], [-11.252, 7.905, 4.5], [0.0, 6.213, 4.5], [-2.25, 1.58, 4.5], [-8.984, 4.677, 6.652], [-6.772, 9.609, 6.727], [-4.502, 4.749, 6.803], [-6.714, 3.21, 6.794], [-9.024, 11.082, 6.765], [2.232, 3.266, 6.75], [-0.048, 4.685, 6.695], [-2.306, 3.204, 6.804], [-9.002, 6.307, 8.705], [-0.061, 6.174, 8.872], [4.448, 6.292, 8.968], [-6.704, 7.89, 8.951], [-4.453, 6.183, 9.085], [-11.266, 7.929, 9.028], [-2.355, 1.577, 9.137], [-2.242, 7.94, 9.129], [-9.005, 4.848, 10.925], [-0.118, 4.508, 10.994], [-6.703, 9.64, 11.131], [-8.982, 11.07, 11.184], [2.275, 3.327, 11.287], [-6.754, 3.478, 11.314], [-4.512, 4.883, 11.486], [-2.444, 3.196, 11.514], [-8.921, 6.695, 12.799], [-0.2, 6.242, 12.918], [-2.336, 7.964, 13.504], [-2.264, 1.098, 13.577], [-11.32, 7.915, 13.587], [-6.778, 8.374, 13.635], [-8.849, 12.052, 13.663], [-4.795, 6.339, 13.877], [-8.067, 4.853, 14.579], [-1.472, 4.624, 14.775], [-3.708, 5.104, 16.104], [-8.978, 11.184, 16.162], [1.777, 6.888, 16.2], [-4.994, 9.94, 16.188], [-2.043, 8.203, 16.188], [-10.947, 8.326, 16.253], [-7.65, 6.542, 16.276], [-0.594, 3.154, 16.429], [-0.749, 5.977, 16.927], [-5.156, 7.31, 17.012], [1.569, 4.39, 17.161], [-7.496, 9.132, 17.139], [-10.898, 5.654, 17.21], [-4.122, 2.663, 17.23], [-6.32, 4.327, 17.26], [0.378, 0.928, 17.32], [-9.22, 7.396, 17.977], [-2.933, 6.636, 17.999], [-9.804, 9.746, 18.01], [-3.566, 9.001, 18.048], [-1.874, 1.905, 18.094], [-2.385, 4.281, 18.146], [3.167, 5.836, 18.173], [-8.618, 5.047, 18.158], [-0.217, 3.622, 19.161], [0.962, 6.532, 19.134], [-6.952, 6.737, 19.079], [-8.155, 11.436, 19.159], [-5.769, 9.677, 19.135], [-1.365, 8.356, 19.162], [-4.558, 4.954, 19.152], [-11.372, 8.065, 19.182], [-3.032, 2.812, 20.157], [-4.162, 7.559, 20.072], [-9.809, 5.957, 20.142], [2.562, 4.344, 20.117], [-0.687, 0.986, 20.141], [-1.836, 5.752, 20.145], [-7.449, 4.138, 20.166], [-8.563, 8.836, 20.051], [0.37, 5.06, 21.152], [-5.243, 3.485, 21.163], [-6.374, 8.21, 21.125], [-12.005, 6.614, 21.179], [0.935, 2.672, 21.192], [-0.181, 7.435, 21.181], [-5.79, 5.859, 21.148], [-6.96, 10.568, 21.184], [-3.58, 5.188, 22.132], [-4.729, 9.928, 22.135], [-10.317, 8.336, 22.079], [2.039, 6.767, 22.117], [-1.274, 3.349, 22.143], [-2.424, 8.11, 22.097], [-8.024, 6.503, 22.107], [-9.183, 11.247, 22.109], [-0.77, 5.985, 23.204], [-6.39, 4.4, 23.19], [-7.533, 9.117, 23.184], [0.352, 1.215, 23.223], [1.521, 4.134, 23.199], [-4.081, 2.57, 23.185], [-5.215, 7.309, 23.184], [-10.854, 5.709, 23.225], [-1.879, 1.891, 24.155], [-2.988, 6.663, 24.125], [-8.612, 5.066, 24.155], [-9.762, 9.794, 24.132], [3.18, 5.837, 24.162], [-2.427, 4.268, 24.17], [-3.556, 9.027, 24.184], [-9.198, 7.432, 24.146], [-1.317, 8.375, 25.164], [-6.994, 6.789, 25.173], [-8.127, 11.509, 25.216], [-0.235, 3.571, 25.204], [1.004, 6.536, 25.218], [-4.612, 4.952, 25.168], [-5.792, 9.706, 25.156], [-11.393, 8.075, 25.213]]}, "structure_relaxed_in_r2scan": {"lattice_angstrom": [[4.501, 6.324, 0.0], [-13.502, 6.324, 0.0], [1.264, -1.861, 45.116]], "species": ["Al", "Al", "Al", "Al", "Al", "Al", "Al", "Al", "Cu", "Cu", "Cu", "Cu", "Cu", "Cu", "Cu", "Cu", "Al", "Al", "Al", "Al", "Al", "Al", "Al", "Al", "Al", "Al", "Al", "Al", "Al", "Al", "Al", "Al", "Se", "Cd", "Cd", "Te", "Cd", "Te", "Te", "Te", "Cd", "Cd", "Cd", "Se", "Se", "Cd", "Se", "Cd", "Se", "Te", "Te", "Te", "Te", "Cd", "Cd", "Cd", "Cd", "Se", "Cd", "Se", "Cd", "Se", "Cd", "Se", "Cd", "Cd", "Te", "Cd", "Te", "Cd", "Te", "Cd", "Te", "Se", "Cd", "Se", "Cd", "Se", "Cd", "Se", "Cd", "Cd", "Te", "Cd", "Te", "Cd", "Te", "Cd", "Te", "Se", "Cd", "Se", "Cd", "Se", "Cd", "Se", "Cd", "Cd", "Te", "Cd", "Te", "Cd", "Te", "Cd", "Te", "Se", "Cd", "Se", "Cd", "Se", "Cd", "Se", "Cd", "Cd", "Cd", "Cd", "Te", "Cd", "Te", "Te", "Te", "Se", "Se", "Cd", "Se", "Cd", "Cd", "Se", "Cd", "Cd", "Cd", "Te", "Te", "Te", "Te", "Cd", "Cd", "Se", "Se", "Al", "Al", "Al", "Al", "Al", "Al", "Al", "Al", "Al", "Al", "Al", "Al", "Al", "Al", "Al", "Al", "Cu", "Cu", "Cu", "Cu", "Cu", "Cu", "Cu", "Cu", "Al", "Al", "Al", "Al", "Al", "Al", "Al", "Al", "Al", "Al", "Al", "Al", "Al", "Al", "Al", "Al", "Cu", "Cu", "Cu", "Cu", "Cu", "Cu", "Cu", "Cu", "Al", "Al", "Al", "Al", "Al", "Al", "Al", "Al", "Al", "Al", "Al", "Al", "Al", "Al", "Al", "Al", "Cu", "Cu", "Cu", "Cu", "Cu", "Cu", "Cu", "Cu", "Al", "Al", "Al", "Al", "Al", "Al", "Al", "Al"], "cartesian_positions_angstrom": [[-3.041, 7.61, -19.044], [-11.113, 7.847, -19.018], [1.229, 6.205, -19.014], [-1.947, 2.823, -18.987], [-9.782, 10.765, -19.007], [-5.454, 9.441, -19.003], [-4.319, 4.688, -18.946], [-8.697, 5.99, -18.966], [-7.048, 7.741, -18.024], [-6.486, 5.355, -17.933], [-0.919, 6.894, -17.938], [-7.626, 10.111, -17.921], [-0.356, 4.488, -17.921], [-12.698, 6.141, -17.878], [-5.927, 2.987, -17.879], [0.206, 2.154, -17.817], [1.939, 3.863, -17.132], [-3.746, 2.164, -17.118], [-3.664, 9.931, -17.169], [3.016, 6.752, -17.129], [-4.823, 7.152, -17.105], [-9.324, 8.406, -17.129], [-10.494, 5.463, -17.08], [-2.529, 5.282, -17.028], [-7.924, 6.298, -16.218], [0.537, 5.922, -16.128], [-2.38, 7.827, -16.134], [-11.664, 7.684, -16.131], [-4.941, 4.488, -16.126], [-1.449, 2.99, -16.08], [-9.11, 10.934, -16.036], [-6.673, 9.012, -15.939], [-9.309, 4.46, -15.022], [-4.562, 5.71, -13.767], [-9.196, 12.182, -13.672], [-1.978, 1.928, -13.592], [0.229, 6.262, -13.558], [-6.802, 7.791, -13.531], [-2.33, 7.674, -13.481], [-11.52, 7.839, -13.444], [-9.212, 6.427, -12.948], [-6.715, 3.237, -11.341], [-2.129, 3.474, -11.272], [-9.054, 11.06, -11.21], [-4.518, 4.725, -11.235], [-6.831, 9.609, -11.272], [0.099, 4.959, -11.201], [2.183, 3.348, -11.212], [-9.021, 4.637, -11.058], [-2.198, 1.694, -9.05], [-11.258, 7.885, -9.027], [-6.772, 7.877, -9.033], [-2.272, 7.907, -9.036], [-4.508, 6.19, -8.998], [-9.035, 12.546, -8.978], [-9.015, 6.189, -8.872], [0.056, 6.337, -8.913], [-9.018, 4.691, -6.689], [-6.785, 9.568, -6.773], [-4.505, 4.738, -6.742], [-6.744, 3.252, -6.77], [-9.015, 11.062, -6.746], [2.244, 3.255, -6.768], [0.023, 4.765, -6.744], [-2.232, 3.293, -6.744], [-9.002, 6.213, -4.5], [-6.751, 7.905, -4.5], [-4.501, 6.213, -4.5], [-2.25, 7.905, -4.5], [-9.002, 12.537, -4.5], [-11.252, 7.905, -4.5], [0.0, 6.213, -4.5], [-2.25, 1.58, -4.5], [-9.002, 4.744, -2.25], [-6.751, 9.598, -2.25], [-4.501, 4.744, -2.25], [-6.751, 3.273, -2.25], [-9.002, 11.068, -2.25], [2.25, 3.273, -2.25], [0.0, 4.744, -2.25], [-2.25, 3.273, -2.25], [-9.002, 6.213, 0.0], [-6.751, 7.905, 0.0], [-4.501, 6.213, 0.0], [-2.25, 7.905, 0.0], [-9.002, 12.537, 0.0], [-11.252, 7.905, 0.0], [0.0, 6.213, 0.0], [-2.25, 1.58, 0.0], [-9.002, 4.744, 2.25], [-6.751, 9.598, 2.25], [-4.501, 4.744, 2.25], [-6.751, 3.273, 2.25], [-9.002, 11.068, 2.25], [2.25, 3.273, 2.25], [0.0, 4.744, 2.25], [-2.25, 3.273, 2.25], [-9.002, 6.213, 4.5], [-6.751, 7.905, 4.5], [-4.501, 6.213, 4.5], [-2.25, 7.905, 4.5], [-9.002, 12.537, 4.5], [-11.252, 7.905, 4.5], [0.0, 6.213, 4.5], [-2.25, 1.58, 4.5], [-8.985, 4.677, 6.64], [-6.776, 9.616, 6.741], [-4.503, 4.752, 6.789], [-6.715, 3.217, 6.809], [-9.023, 11.089, 6.754], [2.233, 3.278, 6.764], [-0.051, 4.69, 6.684], [-2.307, 3.207, 6.824], [-9.01, 6.307, 8.709], [-0.065, 6.177, 8.881], [4.45, 6.288, 8.979], [-6.707, 7.891, 8.949], [-4.458, 6.176, 9.091], [-11.27, 7.942, 9.032], [-2.354, 1.579, 9.14], [-2.251, 7.945, 9.132], [-9.014, 4.841, 10.912], [-0.126, 4.509, 10.983], [-6.711, 9.64, 11.15], [-8.978, 11.076, 11.17], [2.276, 3.343, 11.316], [-6.765, 3.481, 11.338], [-4.514, 4.869, 11.468], [-2.435, 3.183, 11.559], [-8.957, 6.708, 12.783], [-0.239, 6.232, 12.932], [-2.356, 7.975, 13.527], [-2.288, 1.048, 13.589], [-11.334, 7.939, 13.611], [-6.792, 8.353, 13.627], [-8.85, 12.017, 13.687], [-4.797, 6.306, 13.869], [-8.132, 4.867, 14.577], [-1.513, 4.603, 14.745], [-3.692, 5.105, 16.124], [-8.915, 11.204, 16.209], [1.76, 6.87, 16.239], [-4.988, 9.962, 16.237], [-1.983, 8.218, 16.213], [-10.913, 8.303, 16.286], [-7.696, 6.5, 16.3], [-0.623, 3.189, 16.426], [-0.745, 5.96, 16.997], [-5.184, 7.305, 17.073], [1.572, 4.334, 17.205], [-7.464, 9.1, 17.197], [-10.867, 5.675, 17.281], [-4.098, 2.666, 17.246], [-6.33, 4.336, 17.31], [0.387, 0.988, 17.361], [-9.204, 7.404, 17.997], [-2.933, 6.639, 17.986], [-9.768, 9.757, 18.016], [-3.552, 8.997, 18.042], [-1.863, 1.909, 18.096], [-2.373, 4.274, 18.137], [3.171, 5.844, 18.153], [-8.613, 5.04, 18.182], [-0.219, 3.593, 19.157], [0.962, 6.551, 19.122], [-6.992, 6.752, 19.11], [-8.167, 11.433, 19.167], [-5.738, 9.671, 19.145], [-1.361, 8.34, 19.136], [-4.537, 4.952, 19.139], [-11.352, 8.101, 19.178], [-3.029, 2.823, 20.172], [-4.161, 7.561, 20.087], [-9.822, 5.965, 20.146], [2.55, 4.38, 20.128], [-0.691, 0.973, 20.165], [-1.814, 5.729, 20.124], [-7.441, 4.132, 20.178], [-8.576, 8.84, 20.094], [0.365, 5.052, 21.138], [-5.238, 3.475, 21.149], [-6.366, 8.213, 21.135], [-12.006, 6.617, 21.173], [0.939, 2.67, 21.195], [-0.181, 7.433, 21.172], [-5.788, 5.853, 21.137], [-6.959, 10.567, 21.185], [-3.576, 5.186, 22.074], [-4.726, 9.924, 22.093], [-10.336, 8.332, 22.069], [2.029, 6.754, 22.08], [-1.272, 3.347, 22.115], [-2.407, 8.104, 22.071], [-8.022, 6.498, 22.064], [-9.172, 11.252, 22.085], [-0.779, 5.964, 23.198], [-6.395, 4.38, 23.174], [-7.53, 9.112, 23.189], [0.341, 1.228, 23.23], [1.532, 4.134, 23.196], [-4.093, 2.565, 23.184], [-5.216, 7.308, 23.182], [-10.843, 5.707, 23.215], [-1.892, 1.888, 24.118], [-2.994, 6.648, 24.078], [-8.608, 5.06, 24.109], [-9.75, 9.794, 24.104], [3.177, 5.841, 24.125], [-2.437, 4.26, 24.142], [-3.552, 9.018, 24.154], [-9.19, 7.428, 24.11], [-1.341, 8.359, 25.136], [-7.003, 6.788, 25.136], [-8.137, 11.509, 25.167], [-0.248, 3.578, 25.144], [0.996, 6.519, 25.153], [-4.616, 4.916, 25.121], [-5.768, 9.698, 25.131], [-11.38, 8.076, 25.163]]}}, {"contact_face": "(101)", "contact_strains_percent": [3.8, -4.8], "area_angstrom2": 113.9, "formula": "Al70Cd43Cu34Se25Te20", "electron_barrier_eV": -0.05, "hole_barrier_eV": 1.14, "interface_energy_J_per_m2": 0.84, "k_mesh": [4, 2, 1], "largest_force_eV_per_angstrom": 0.061, "relaxation_settled": true, "thickest_mixed_layer_angstrom": 0.0, "contact_atoms": 104, "contact_atoms_over_3.6_angstrom_from_the_semiconductors": 74, "structure_from_the_learned_potential": {"lattice_angstrom": [[4.501, 6.324, 0.0], [-13.502, 6.324, 0.0], [-6.082, 2.017, 38.308]], "species": ["Al", "Al", "Al", "Al", "Al", "Cu", "Cu", "Cu", "Cu", "Cu", "Al", "Al", "Al", "Al", "Al", "Al", "Al", "Al", "Al", "Al", "Cu", "Cu", "Cu", "Cu", "Al", "Al", "Al", "Al", "Al", "Se", "Cd", "Cd", "Cd", "Se", "Cd", "Se", "Se", "Se", "Cd", "Te", "Te", "Cd", "Te", "Te", "Cd", "Cd", "Se", "Cd", "Se", "Cd", "Se", "Cd", "Se", "Cd", "Cd", "Te", "Cd", "Te", "Cd", "Te", "Cd", "Te", "Se", "Cd", "Se", "Cd", "Se", "Cd", "Se", "Cd", "Cd", "Te", "Cd", "Te", "Cd", "Te", "Cd", "Te", "Se", "Cd", "Se", "Cd", "Se", "Cd", "Se", "Cd", "Cd", "Te", "Cd", "Te", "Cd", "Te", "Cd", "Te", "Se", "Cd", "Se", "Cd", "Se", "Cd", "Se", "Cd", "Cd", "Cd", "Cd", "Cd", "Te", "Te", "Te", "Te", "Se", "Cd", "Se", "Cd", "Se", "Se", "Cd", "Al", "Al", "Al", "Al", "Al", "Cu", "Cu", "Cu", "Cu", "Cu", "Al", "Al", "Al", "Al", "Al", "Al", "Al", "Al", "Al", "Al", "Cu", "Cu", "Cu", "Cu", "Cu", "Al", "Al", "Al", "Al", "Al", "Al", "Al", "Al", "Al", "Al", "Cu", "Cu", "Cu", "Cu", "Cu", "Al", "Al", "Al", "Al", "Al", "Al", "Al", "Al", "Al", "Al", "Cu", "Cu", "Cu", "Cu", "Cu", "Al", "Al", "Al", "Al", "Al", "Al", "Al", "Al", "Al", "Al", "Cu", "Cu", "Cu", "Cu", "Cu", "Al", "Al", "Al", "Al", "Al"], "cartesian_positions_angstrom": [[-6.305, 7.989, -15.993], [-6.293, 2.906, -15.961], [-1.812, 4.175, -15.949], [-10.802, 6.795, -15.868], [2.726, 5.365, -15.759], [-3.868, 2.935, -15.573], [-3.89, 7.911, -15.492], [-8.352, 11.774, -15.418], [0.601, 4.167, -15.432], [-8.36, 6.633, -15.4], [-4.443, 5.375, -15.359], [0.129, 1.645, -15.272], [-8.822, 9.146, -15.201], [-4.454, 10.39, -15.207], [0.329, 6.677, -15.2], [-11.249, 9.228, -14.151], [-2.221, 6.659, -14.145], [-6.779, 5.25, -14.049], [-6.795, 10.462, -13.987], [-2.281, 1.944, -13.925], [-2.861, 9.068, -13.652], [-7.212, 7.843, -13.623], [-3.037, 4.294, -13.577], [-11.893, 6.834, -13.495], [-4.955, 2.38, -13.424], [-0.587, 4.664, -13.382], [-9.515, 11.221, -13.241], [-9.507, 6.111, -13.185], [-4.867, 7.094, -13.137], [-0.71, 0.858, -12.39], [-11.119, 8.646, -11.5], [-6.398, 9.105, -11.464], [-6.554, 3.601, -11.334], [-4.393, 5.312, -11.253], [-2.339, 3.323, -11.206], [0.262, 4.425, -11.145], [-8.998, 4.818, -11.086], [-8.918, 10.349, -11.034], [-9.137, 12.32, -9.178], [-2.127, 8.097, -9.128], [-2.28, 1.582, -9.043], [-0.028, 6.213, -9.091], [-6.73, 7.913, -8.93], [-11.391, 7.702, -8.918], [-9.004, 6.256, -8.809], [-4.378, 6.444, -8.784], [-8.974, 4.68, -6.68], [-6.804, 9.654, -6.708], [-4.426, 4.758, -6.739], [-6.672, 3.273, -6.737], [-9.082, 11.057, -6.767], [2.192, 3.256, -6.761], [-0.021, 4.774, -6.806], [-2.211, 3.238, -6.749], [-9.002, 6.213, -4.5], [-6.751, 7.905, -4.5], [-4.501, 6.213, -4.5], [-2.25, 7.905, -4.5], [-9.002, 12.537, -4.5], [-11.252, 7.905, -4.5], [0.0, 6.213, -4.5], [-2.25, 1.58, -4.5], [-9.002, 4.744, -2.25], [-6.751, 9.598, -2.25], [-4.501, 4.744, -2.25], [-6.751, 3.273, -2.25], [-9.002, 11.068, -2.25], [2.25, 3.273, -2.25], [0.0, 4.744, -2.25], [-2.25, 3.273, -2.25], [-9.002, 6.213, 0.0], [-6.751, 7.905, 0.0], [-4.501, 6.213, 0.0], [-2.25, 7.905, 0.0], [-9.002, 12.537, 0.0], [-11.252, 7.905, 0.0], [0.0, 6.213, 0.0], [-2.25, 1.58, 0.0], [-9.002, 4.744, 2.25], [-6.751, 9.598, 2.25], [-4.501, 4.744, 2.25], [-6.751, 3.273, 2.25], [-9.002, 11.068, 2.25], [2.25, 3.273, 2.25], [0.0, 4.744, 2.25], [-2.25, 3.273, 2.25], [-9.002, 6.213, 4.5], [-6.751, 7.905, 4.5], [-4.501, 6.213, 4.5], [-2.25, 7.905, 4.5], [-9.002, 12.537, 4.5], [-11.252, 7.905, 4.5], [0.0, 6.213, 4.5], [-2.25, 1.58, 4.5], [-8.992, 4.739, 6.745], [-6.709, 9.451, 6.888], [-4.525, 4.742, 6.756], [-6.765, 3.278, 6.735], [-8.97, 10.991, 6.719], [2.247, 3.282, 6.728], [-0.013, 4.717, 6.706], [-2.267, 3.298, 6.713], [-8.753, 6.509, 8.683], [-4.615, 6.337, 8.866], [-0.08, 6.255, 8.876], [4.444, 6.192, 8.876], [-11.238, 7.807, 8.912], [-2.306, 1.54, 8.921], [-2.287, 7.93, 9.026], [-6.654, 8.149, 9.375], [0.05, 4.453, 10.865], [-11.223, 9.309, 11.222], [-9.005, 11.115, 11.226], [-2.177, 2.792, 11.39], [-3.978, 4.973, 11.399], [-8.798, 5.682, 11.473], [-2.749, 8.447, 11.758], [-5.177, 8.539, 12.997], [-5.104, 3.501, 13.055], [4.224, 6.216, 13.141], [-9.404, 7.348, 13.13], [-0.249, 5.007, 13.184], [-5.314, 6.037, 13.277], [-9.962, 4.687, 13.327], [-9.835, 9.772, 13.353], [-0.851, 7.401, 13.374], [-0.809, 2.248, 13.484], [-7.462, 4.834, 13.547], [1.591, 7.394, 13.731], [-2.826, 6.035, 13.74], [-7.423, 9.761, 13.891], [-11.885, 8.512, 13.933], [2.135, 4.944, 14.864], [-6.846, 7.263, 14.84], [-2.356, 3.678, 14.902], [-2.405, 8.723, 14.922], [-11.358, 6.068, 14.904], [-4.412, 7.33, 15.219], [-8.963, 11.142, 15.243], [-4.438, 2.361, 15.257], [-8.918, 6.041, 15.229], [0.078, 3.632, 15.26], [-4.96, 9.856, 15.481], [-4.991, 4.843, 15.499], [-9.528, 8.631, 15.604], [-0.58, 1.069, 15.655], [-0.583, 6.226, 15.664], [-7.346, 9.913, 16.812], [-7.364, 4.819, 16.815], [1.558, 7.422, 16.877], [1.582, 2.349, 16.852], [-2.946, 6.121, 16.888], [-12.536, 6.115, 17.12], [-8.026, 7.362, 17.105], [-3.532, 3.613, 17.156], [0.966, 4.902, 17.133], [-3.545, 8.636, 17.163], [-10.104, 11.137, 17.52], [-10.098, 6.057, 17.494], [-1.096, 8.612, 17.543], [-1.098, 3.566, 17.526], [-5.597, 7.308, 17.481], [-5.104, 9.969, 18.633], [-5.11, 4.918, 18.648], [-0.624, 1.126, 18.636], [-9.613, 8.692, 18.598], [-0.62, 6.192, 18.675], [-11.69, 7.375, 19.021], [-7.167, 8.628, 19.011], [-2.67, 4.852, 19.076], [1.822, 6.125, 19.068], [-7.175, 3.573, 19.058], [-7.802, 11.159, 19.304], [-7.779, 6.109, 19.274], [-3.3, 2.342, 19.343], [1.178, 3.617, 19.321], [-3.328, 7.388, 19.365], [-10.147, 6.118, 20.517], [-5.683, 7.39, 20.642], [-1.177, 3.6, 20.65], [3.338, 4.884, 20.61], [-1.159, 8.639, 20.624], [-10.787, 8.701, 20.849], [-6.264, 9.915, 20.886], [-1.795, 6.166, 20.943], [-1.79, 1.115, 20.937], [-6.293, 4.901, 20.884], [-12.864, 7.371, 21.276], [-8.355, 8.636, 21.261], [-3.878, 4.898, 21.292], [0.628, 6.169, 21.325], [-3.822, 9.856, 21.347]]}, "structure_relaxed_in_r2scan": {"lattice_angstrom": [[4.501, 6.324, 0.0], [-13.502, 6.324, 0.0], [-6.154, 1.916, 38.277]], "species": ["Al", "Al", "Al", "Al", "Al", "Cu", "Cu", "Cu", "Cu", "Cu", "Al", "Al", "Al", "Al", "Al", "Al", "Al", "Al", "Al", "Al", "Cu", "Cu", "Cu", "Cu", "Al", "Al", "Al", "Al", "Al", "Se", "Cd", "Cd", "Cd", "Se", "Cd", "Se", "Se", "Se", "Cd", "Te", "Te", "Cd", "Te", "Te", "Cd", "Cd", "Se", "Cd", "Se", "Cd", "Se", "Cd", "Se", "Cd", "Cd", "Te", "Cd", "Te", "Cd", "Te", "Cd", "Te", "Se", "Cd", "Se", "Cd", "Se", "Cd", "Se", "Cd", "Cd", "Te", "Cd", "Te", "Cd", "Te", "Cd", "Te", "Se", "Cd", "Se", "Cd", "Se", "Cd", "Se", "Cd", "Cd", "Te", "Cd", "Te", "Cd", "Te", "Cd", "Te", "Se", "Cd", "Se", "Cd", "Se", "Cd", "Se", "Cd", "Cd", "Cd", "Cd", "Cd", "Te", "Te", "Te", "Te", "Se", "Cd", "Se", "Cd", "Se", "Se", "Cd", "Al", "Al", "Al", "Al", "Al", "Cu", "Cu", "Cu", "Cu", "Cu", "Al", "Al", "Al", "Al", "Al", "Al", "Al", "Al", "Al", "Al", "Cu", "Cu", "Cu", "Cu", "Cu", "Al", "Al", "Al", "Al", "Al", "Al", "Al", "Al", "Al", "Al", "Cu", "Cu", "Cu", "Cu", "Cu", "Al", "Al", "Al", "Al", "Al", "Al", "Al", "Al", "Al", "Al", "Cu", "Cu", "Cu", "Cu", "Cu", "Al", "Al", "Al", "Al", "Al", "Al", "Al", "Al", "Al", "Al", "Cu", "Cu", "Cu", "Cu", "Cu", "Al", "Al", "Al", "Al", "Al"], "cartesian_positions_angstrom": [[-6.294, 7.988, -15.979], [-6.267, 2.906, -15.918], [-1.756, 4.205, -15.896], [-10.79, 6.815, -15.835], [2.743, 5.424, -15.83], [-3.849, 2.958, -15.551], [-3.891, 7.934, -15.488], [-8.352, 11.788, -15.426], [0.656, 4.198, -15.405], [-8.352, 6.652, -15.383], [-4.43, 5.383, -15.333], [0.115, 1.665, -15.24], [-8.838, 9.172, -15.214], [-4.447, 10.398, -15.204], [0.258, 6.687, -15.209], [-11.241, 9.211, -14.142], [-2.233, 6.654, -14.145], [-6.764, 5.251, -14.076], [-6.793, 10.459, -14.022], [-2.338, 1.912, -13.907], [-2.855, 9.069, -13.655], [-7.186, 7.88, -13.64], [-2.982, 4.29, -13.606], [-11.876, 6.822, -13.526], [-4.96, 2.353, -13.402], [-0.566, 4.668, -13.362], [-9.482, 11.144, -13.256], [-9.521, 6.037, -13.2], [-4.863, 7.049, -13.124], [-0.77, 0.785, -12.448], [-11.174, 8.651, -11.497], [-6.416, 9.119, -11.465], [-6.566, 3.602, -11.339], [-4.42, 5.306, -11.238], [-2.333, 3.302, -11.242], [0.258, 4.46, -11.123], [-9.005, 4.826, -11.081], [-8.939, 10.348, -11.012], [-9.146, 12.294, -9.163], [-2.151, 8.096, -9.115], [-2.273, 1.574, -9.032], [-0.04, 6.228, -9.078], [-6.732, 7.912, -8.915], [-11.402, 7.682, -8.898], [-9.003, 6.252, -8.806], [-4.391, 6.417, -8.781], [-8.975, 4.679, -6.668], [-6.807, 9.658, -6.722], [-4.425, 4.75, -6.718], [-6.673, 3.277, -6.749], [-9.091, 11.047, -6.741], [2.179, 3.252, -6.782], [-0.019, 4.781, -6.787], [-2.205, 3.242, -6.764], [-9.002, 6.213, -4.5], [-6.751, 7.905, -4.5], [-4.501, 6.213, -4.5], [-2.25, 7.905, -4.5], [-9.002, 12.537, -4.5], [-11.252, 7.905, -4.5], [0.0, 6.213, -4.5], [-2.25, 1.58, -4.5], [-9.002, 4.744, -2.25], [-6.751, 9.598, -2.25], [-4.501, 4.744, -2.25], [-6.751, 3.273, -2.25], [-9.002, 11.068, -2.25], [2.25, 3.273, -2.25], [0.0, 4.744, -2.25], [-2.25, 3.273, -2.25], [-9.002, 6.213, 0.0], [-6.751, 7.905, 0.0], [-4.501, 6.213, 0.0], [-2.25, 7.905, 0.0], [-9.002, 12.537, 0.0], [-11.252, 7.905, 0.0], [0.0, 6.213, 0.0], [-2.25, 1.58, 0.0], [-9.002, 4.744, 2.25], [-6.751, 9.598, 2.25], [-4.501, 4.744, 2.25], [-6.751, 3.273, 2.25], [-9.002, 11.068, 2.25], [2.25, 3.273, 2.25], [0.0, 4.744, 2.25], [-2.25, 3.273, 2.25], [-9.002, 6.213, 4.5], [-6.751, 7.905, 4.5], [-4.501, 6.213, 4.5], [-2.25, 7.905, 4.5], [-9.002, 12.537, 4.5], [-11.252, 7.905, 4.5], [0.0, 6.213, 4.5], [-2.25, 1.58, 4.5], [-8.997, 4.74, 6.73], [-6.711, 9.466, 6.878], [-4.522, 4.744, 6.741], [-6.764, 3.294, 6.735], [-8.973, 10.996, 6.706], [2.245, 3.282, 6.745], [-0.015, 4.714, 6.688], [-2.271, 3.297, 6.73], [-8.774, 6.487, 8.7], [-4.629, 6.32, 8.883], [-0.093, 6.239, 8.875], [4.434, 6.172, 8.893], [-11.247, 7.808, 8.915], [-2.312, 1.531, 8.917], [-2.298, 7.928, 8.997], [-6.668, 8.152, 9.332], [0.036, 4.455, 10.858], [-11.203, 9.351, 11.22], [-8.942, 11.163, 11.267], [-2.189, 2.805, 11.39], [-4.0, 4.973, 11.371], [-8.728, 5.772, 11.517], [-2.7, 8.429, 11.742], [-5.056, 8.604, 13.089], [-5.09, 3.533, 13.078], [4.275, 6.276, 13.166], [-9.308, 7.399, 13.173], [-0.217, 5.055, 13.173], [-5.305, 6.064, 13.3], [-9.939, 4.744, 13.33], [-9.805, 9.819, 13.352], [-0.851, 7.434, 13.398], [-0.82, 2.297, 13.489], [-7.445, 4.85, 13.622], [1.592, 7.418, 13.743], [-2.822, 6.08, 13.772], [-7.377, 9.778, 13.904], [-11.879, 8.556, 13.879], [2.16, 4.974, 14.851], [-6.831, 7.314, 14.886], [-2.349, 3.716, 14.914], [-2.405, 8.762, 14.953], [-11.343, 6.128, 14.891], [-4.402, 7.343, 15.259], [-8.935, 11.172, 15.236], [-4.438, 2.372, 15.278], [-8.903, 6.066, 15.256], [0.094, 3.654, 15.248], [-4.981, 9.9, 15.528], [-5.01, 4.854, 15.519], [-9.537, 8.671, 15.604], [-0.612, 1.096, 15.652], [-0.596, 6.22, 15.638], [-7.354, 9.913, 16.802], [-7.355, 4.819, 16.812], [1.548, 7.404, 16.875], [1.58, 2.341, 16.82], [-2.934, 6.1, 16.876], [-12.538, 6.127, 17.102], [-8.043, 7.385, 17.123], [-3.533, 3.604, 17.161], [0.961, 4.89, 17.125], [-3.548, 8.625, 17.186], [-10.112, 11.138, 17.481], [-10.101, 6.044, 17.476], [-1.108, 8.618, 17.545], [-1.104, 3.54, 17.498], [-5.603, 7.275, 17.486], [-5.122, 9.968, 18.632], [-5.116, 4.914, 18.661], [-0.639, 1.114, 18.634], [-9.626, 8.708, 18.63], [-0.616, 6.184, 18.678], [-11.707, 7.362, 19.0], [-7.181, 8.617, 19.009], [-2.662, 4.811, 19.065], [1.824, 6.089, 19.054], [-7.184, 3.568, 19.057], [-7.819, 11.16, 19.31], [-7.803, 6.105, 19.297], [-3.301, 2.305, 19.332], [1.172, 3.587, 19.324], [-3.332, 7.362, 19.363], [-10.163, 6.084, 20.507], [-5.671, 7.346, 20.615], [-1.174, 3.543, 20.629], [3.334, 4.826, 20.597], [-1.165, 8.619, 20.611], [-10.819, 8.631, 20.846], [-6.29, 9.885, 20.87], [-1.812, 6.108, 20.915], [-1.83, 1.064, 20.932], [-6.314, 4.867, 20.88], [-12.903, 7.275, 21.252], [-8.384, 8.554, 21.25], [-3.904, 4.829, 21.277], [0.594, 6.083, 21.283], [-3.858, 9.816, 21.329]]}}, {"contact_face": "(100)", "contact_strains_percent": [5.4, -6.2], "area_angstrom2": 56.9, "formula": "Al37Cd18Cu16Se13Te10", "electron_barrier_eV": -0.31, "hole_barrier_eV": 1.4, "interface_energy_J_per_m2": 0.53, "rough_electron_barriers_at_the_semiconductors_upper_and_lower_faces_from_the_field_in_its_middle_eV": [-0.04, -0.58], "k_mesh": [4, 4, 1], "largest_force_eV_per_angstrom": 0.071, "relaxation_settled": true, "thickest_mixed_layer_angstrom": 1.0, "contact_atoms": 53, "contact_atoms_over_3.6_angstrom_from_the_semiconductors": 42, "structure_from_the_learned_potential": {"lattice_angstrom": [[4.501, 6.324, 0.0], [-4.501, 6.324, 0.0], [-2.786, -0.599, 37.604]], "species": ["Al", "Al", "Al", "Al", "Al", "Al", "Al", "Al", "Cu", "Cu", "Cu", "Cu", "Al", "Al", "Al", "Al", "Al", "Se", "Se", "Te", "Te", "Cd", "Cd", "Se", "Cd", "Se", "Cd", "Cd", "Te", "Cd", "Te", "Se", "Cd", "Se", "Cd", "Cd", "Te", "Cd", "Te", "Se", "Cd", "Se", "Cd", "Cd", "Te", "Cd", "Te", "Se", "Cd", "Se", "Cd", "Cd", "Cd", "Te", "Te", "Se", "Al", "Se", "Se", "Al", "Al", "Cu", "Al", "Al", "Al", "Al", "Al", "Cu", "Cu", "Cu", "Al", "Al", "Al", "Al", "Al", "Al", "Al", "Al", "Cu", "Cu", "Cu", "Cu", "Al", "Al", "Al", "Al", "Al", "Al", "Al", "Al", "Cu", "Cu", "Cu", "Cu"], "cartesian_positions_angstrom": [[3.581, 7.007, -15.722], [1.404, 2.746, -15.695], [-0.834, 7.034, -15.671], [1.333, 9.006, -15.608], [-0.926, 3.821, -14.531], [-0.846, 10.206, -14.489], [-3.109, 5.779, -14.462], [1.366, 5.836, -14.385], [0.245, 1.651, -13.754], [-1.996, 8.036, -13.662], [2.5, 7.97, -13.615], [0.255, 8.095, -13.317], [-0.91, 5.948, -12.833], [3.708, 5.937, -12.804], [1.071, 3.728, -12.662], [1.887, 9.204, -11.617], [-1.32, 9.014, -11.539], [-0.655, 4.458, -10.881], [0.113, 10.94, -10.841], [-2.196, 8.024, -9.14], [2.124, 7.852, -9.187], [-0.114, 6.148, -8.789], [0.011, 0.064, -8.796], [0.039, 11.076, -6.733], [2.31, 3.272, -6.739], [-0.015, 4.629, -6.679], [-2.282, 3.162, -6.816], [0.0, 12.537, -4.5], [-2.25, 7.905, -4.5], [0.0, 6.213, -4.5], [2.25, 7.905, -4.5], [0.0, 11.068, -2.25], [2.25, 3.273, -2.25], [0.0, 4.744, -2.25], [-2.25, 3.273, -2.25], [0.0, 12.537, 0.0], [-2.25, 7.905, 0.0], [0.0, 6.213, 0.0], [2.25, 7.905, 0.0], [0.0, 11.068, 2.25], [2.25, 3.273, 2.25], [0.0, 4.744, 2.25], [-2.25, 3.273, 2.25], [0.0, 12.537, 4.5], [-2.25, 7.905, 4.5], [0.0, 6.213, 4.5], [2.25, 7.905, 4.5], [-0.023, 11.021, 6.671], [2.253, 3.212, 6.808], [0.004, 4.7, 6.751], [-2.276, 3.19, 6.809], [0.182, 6.405, 8.742], [4.243, 6.384, 8.688], [-2.294, 7.786, 9.103], [2.231, 8.159, 9.225], [-0.115, 10.679, 10.521], [-2.029, 9.364, 11.239], [0.635, 4.772, 11.317], [-0.54, 1.404, 12.207], [0.572, 10.335, 12.74], [-1.129, 3.72, 12.822], [-1.34, 8.742, 13.509], [1.747, 4.493, 13.629], [0.838, 2.018, 14.152], [3.128, 6.622, 14.217], [-1.304, 6.395, 14.242], [0.864, 8.34, 14.441], [-2.555, 4.33, 14.827], [-0.522, 10.707, 14.965], [-0.155, 4.216, 15.09], [-3.714, 6.36, 15.942], [-1.36, 2.246, 16.029], [0.924, 6.209, 16.052], [-1.444, 8.58, 16.05], [0.833, 9.649, 17.046], [0.853, 3.326, 17.203], [-1.428, 5.246, 17.054], [3.125, 5.226, 17.183], [-0.277, 1.105, 18.066], [-0.28, 7.436, 18.025], [-2.533, 7.413, 17.981], [1.975, 7.447, 18.014], [-1.389, 9.55, 18.966], [-1.406, 3.281, 18.94], [-3.651, 5.271, 18.93], [0.827, 5.33, 18.986], [3.105, 6.417, 20.125], [-1.432, 6.447, 20.105], [0.846, 2.129, 20.11], [0.854, 8.445, 20.106], [-2.535, 4.294, 21.008], [1.971, 4.251, 21.01], [-0.288, 4.283, 21.064], [-0.283, 10.583, 21.026]]}, "structure_relaxed_in_r2scan": {"lattice_angstrom": [[4.501, 6.324, 0.0], [-4.501, 6.324, 0.0], [-2.801, -0.619, 37.648]], "species": ["Al", "Al", "Al", "Al", "Al", "Al", "Al", "Al", "Cu", "Cu", "Cu", "Cu", "Al", "Al", "Al", "Al", "Al", "Se", "Se", "Te", "Te", "Cd", "Cd", "Se", "Cd", "Se", "Cd", "Cd", "Te", "Cd", "Te", "Se", "Cd", "Se", "Cd", "Cd", "Te", "Cd", "Te", "Se", "Cd", "Se", "Cd", "Cd", "Te", "Cd", "Te", "Se", "Cd", "Se", "Cd", "Cd", "Cd", "Te", "Te", "Se", "Al", "Se", "Se", "Al", "Al", "Cu", "Al", "Al", "Al", "Al", "Al", "Cu", "Cu", "Cu", "Al", "Al", "Al", "Al", "Al", "Al", "Al", "Al", "Cu", "Cu", "Cu", "Cu", "Al", "Al", "Al", "Al", "Al", "Al", "Al", "Al", "Cu", "Cu", "Cu", "Cu"], "cartesian_positions_angstrom": [[3.588, 7.028, -15.7], [1.398, 2.752, -15.672], [-0.843, 7.057, -15.617], [1.341, 9.004, -15.602], [-0.909, 3.835, -14.53], [-0.841, 10.19, -14.472], [-3.123, 5.782, -14.446], [1.37, 5.83, -14.383], [0.232, 1.664, -13.748], [-2.021, 8.035, -13.63], [2.496, 7.976, -13.607], [0.25, 8.084, -13.333], [-0.916, 5.944, -12.847], [3.698, 5.922, -12.81], [1.108, 3.729, -12.675], [1.872, 9.177, -11.61], [-1.277, 8.988, -11.551], [-0.643, 4.456, -10.906], [0.108, 10.919, -10.822], [-2.208, 8.011, -9.132], [2.118, 7.848, -9.158], [-0.12, 6.133, -8.805], [-0.004, 0.048, -8.808], [0.034, 11.072, -6.702], [2.307, 3.262, -6.776], [-0.016, 4.627, -6.653], [-2.284, 3.169, -6.839], [0.0, 12.537, -4.5], [-2.25, 7.905, -4.5], [0.0, 6.213, -4.5], [2.25, 7.905, -4.5], [0.0, 11.068, -2.25], [2.25, 3.273, -2.25], [0.0, 4.744, -2.25], [-2.25, 3.273, -2.25], [0.0, 12.537, 0.0], [-2.25, 7.905, 0.0], [0.0, 6.213, 0.0], [2.25, 7.905, 0.0], [0.0, 11.068, 2.25], [2.25, 3.273, 2.25], [0.0, 4.744, 2.25], [-2.25, 3.273, 2.25], [0.0, 12.537, 4.5], [-2.25, 7.905, 4.5], [0.0, 6.213, 4.5], [2.25, 7.905, 4.5], [-0.02, 11.026, 6.652], [2.256, 3.216, 6.827], [0.005, 4.696, 6.722], [-2.278, 3.206, 6.813], [0.179, 6.355, 8.778], [4.264, 6.38, 8.703], [-2.274, 7.786, 9.091], [2.229, 8.135, 9.187], [-0.079, 10.68, 10.498], [-2.018, 9.392, 11.217], [0.606, 4.749, 11.257], [-0.524, 1.42, 12.214], [0.444, 10.418, 12.776], [-1.063, 3.737, 12.857], [-1.338, 8.745, 13.451], [1.747, 4.519, 13.6], [0.868, 2.026, 14.166], [3.148, 6.605, 14.206], [-1.294, 6.406, 14.225], [0.888, 8.322, 14.311], [-2.563, 4.3, 14.776], [-0.53, 10.692, 15.016], [-0.133, 4.226, 15.086], [-3.716, 6.361, 15.955], [-1.37, 2.226, 16.016], [0.897, 6.304, 16.023], [-1.411, 8.522, 16.017], [0.824, 9.649, 17.027], [0.858, 3.303, 17.176], [-1.404, 5.239, 17.037], [3.091, 5.254, 17.173], [-0.274, 1.117, 18.104], [-0.28, 7.432, 18.06], [-2.533, 7.415, 17.991], [1.978, 7.462, 18.018], [-1.389, 9.581, 18.986], [-1.394, 3.326, 18.972], [-3.664, 5.226, 18.944], [0.823, 5.294, 19.022], [3.103, 6.423, 20.132], [-1.445, 6.431, 20.13], [0.835, 2.127, 20.165], [0.864, 8.465, 20.132], [-2.544, 4.297, 21.043], [1.966, 4.248, 21.05], [-0.293, 4.282, 21.135], [-0.294, 10.606, 21.085]]}}], "notes_on_the_results": {"notes": ["in cells 1 and 4 the two interfaces together are rich in the semiconductor's anions, as the search could choose among a face's endings and add atoms; a real contact with fewer to draw on could have another barrier", "at electron barriers under 0.14 eV the Fermi level is inside r²SCAN's own conduction band, whose electrons may hold the barrier up", "the search could add or remove atoms at the chemical potentials given, as if from a reservoir, and the interface energy includes what that gained; had the two crystals been their only source, with pure elements left over or the alloy's proportions shifted, the same cells would give 1.07 J/m², or less if those elements reacted in turn"]}, "run_times": ["structure search with the learned potential PET-MAD, 5 runs (94 to 219 atoms): 730 to 1,399 s each on 16 vCPUs (AMD EPYC).", "r²SCAN relaxation in our DFT code, 3 runs (94 to 192 atoms): 105 to 373 s each on 16 vCPUs (AMD EPYC, Intel Xeon).", "r²SCAN single point in our DFT code (189 atoms): 515 s on 60 vCPUs (Intel Xeon).", "r²SCAN relaxation in our DFT code (219 atoms): 660 s on 60 vCPUs (Intel Xeon).", "r²SCAN single point in our DFT code, 2 runs (192 to 219 atoms): 236 to 244 s each on 60 vCPUs (AMD EPYC, Intel Xeon).", "r²SCAN single point in our DFT code (94 atoms): 106 s on 16 vCPUs (AMD EPYC)."]}